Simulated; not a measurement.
{"formula": "MnIrPd6", "space_group": "Fm-3m", "property": "Bader charges", "method": {"name": "r²SCAN, with Bader's analysis of the density", "program": "our DFT code", "known_error": "In our tests on over 100 crystals, our DFT code's and VASP's mean charges of an element differed by 0.01 e in the median, and by about 0.3 e at most, in perchlorates, where our DFT code's match a calculation with all the electrons."}, "notes": ["A Bader charge is not an oxidation state: in a salt it's usually smaller, and in an alloy it also counts how the atoms share the space.", "Our own script averages the atoms' charges, and gives any maximum of the density on a bond between two like atoms of a non-metal or metalloid to those atoms.", "Electrons between the atoms, as in an electride, count as an atom's unless the density has a maximum there.", "The values leave out spin–orbit coupling.", "The remaining notes are on the crystal's structure and ground state.", "r²SCAN can give a metal moments that are too large, or that the real one lacks, and can choose the wrong order."], "structure": {"cell": {"a": 7.788}, "sites": [["Mn", "4a", 0, 0, 0], ["Ir", "4b", 0.5, 0.5, 0.5], ["Pd", "24d", 0, 0.25, 0.25]], "relaxed_in": "r²SCAN", "starting_structure": "a calculated one from the Open Quantum Materials Database"}, "values": {"mean_charges_e": {"Mn": 1.01, "Ir": -0.14, "Pd": -0.14}, "mean_basin_volumes_Å3": {"Mn": 10.7, "Ir": 16.7, "Pd": 15.1}}, "ground_state": {"method": "r²SCAN", "program": "our DFT code", "energy_above_hull_meV_per_atom": 58, "magnetic_order": "antiferromagnetic"}, "run_times": {"this_property": ["Our DFT code, r²SCAN single point with Bader charges (16 atoms, 512 k-points, spin-polarised): 68 s on 16 vCPUs (AMD EPYC)."]}}